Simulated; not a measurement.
{"formula": "Y6NiTe2", "space_group": "P-62m", "property": "altermagnetism and spin splitting", "method": {"name": "r²SCAN+rVV10", "program": "dft", "known_error": "Its classing of a given order agreed with a second analysis for all 137 antiferromagnets in our tests, so it is as sure as the calculated order and structure."}, "notes": ["The values leave out spin–orbit coupling."], "caution": "The crystal's structure or ground state is in some doubt; see the notes after the results.", "structure": {"cell": {"a": 8.362, "c": 3.929}, "sites": [["Y", "3f", 0.4036, 0, 0], ["Y", "3g", 0.763, 0, 0.5], ["Ni", "1a", 0, 0, 0], ["Te", "2d", "1/3", "2/3", 0.5]], "relaxed_in": "r²SCAN+rVV10", "starting_structure": "a calculated one from the Alexandria database"}, "values": {"is_altermagnet": false, "largest_spin_moment_within_a_sphere_μB": 0.21}, "ground_state": {"method": "r²SCAN+rVV10", "program": "dft", "energy_above_hull_meV_per_atom": 16, "magnetic_order": "antiferromagnetic", "kind_of_order_is_decided_in_this_method": false}, "notes_on_the_results": {"notes": ["In the calculated order, spins are parallel out to 6.68 Å, and opposed in all of the Ni–Y1 pairs at 7.29 Å and in all of the Y1–Y2 pairs at 7.60 Å. An element's sites are numbered as they come in the structure. The real crystal's pattern can be another.", "It isn't an altermagnet, since a translation takes one spin's atoms to the other's, which makes the two spins' bands the same at every k-point. None of the orders that were searched is one.", "The remaining notes are on the crystal's structure and ground state.", "The magnetic order is undecided, since the lowest states are too close to rank with confidence. DFT often gives a metal weak moments that the real one lacks, so this one's may not be real.", "In its magnetic order, a distortion strains the crystal by up to 0.3% and shifts atoms by up to 0.02 Å, which is averaged out in the structure that is given."]}}